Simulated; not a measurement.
{"formula": "La2Cu4ZnGa3", "space_group": "P-4m2", "property": "plasma frequency and Fermi velocity", "method": {"name": "r²SCAN", "program": "The DFT code and BoltzTraP2 26.3.1", "known_error": "In our tests on 28 metals, its plasma frequencies missed the measured ones by 13% in the median and were mostly too high, most of all in the magnets Fe and FeSn, at 1.7 and 2.6 times the measured."}, "notes": ["BoltzTraP2 interpolated the bands from 126 irreducible k-points. The sums over the Fermi surface are at 300 K, without spin–orbit coupling. The plasma frequency is Drude's, unscreened. All electrons are taken to have one mean free path λ, which isn't calculated. Correlations that make electrons heavier are left out."], "structure": {"cell": {"a": 4.315, "c": 9.817}, "sites": [["La", "2g", 0, 0.5, 0.2446], ["Cu", "1a", 0, 0, 0], ["Cu", "1b", 0.5, 0.5, 0], ["Cu", "2g", 0, 0.5, 0.6254], ["Zn", "1c", 0.5, 0.5, 0.5], ["Ga", "1d", 0, 0, 0.5], ["Ga", "2g", 0, 0.5, 0.8733]], "relaxed_in": "r²SCAN", "starting_structure": "a calculated one from the Alexandria database"}, "values": {"plasma_frequency_eV": 4.21, "rms_fermi_velocity_1e5_m_per_s": 4.2, "resistivity_times_mean_free_path_1e-16_ohm_m2": 13.2, "lowest_plasma_frequency_eV": 3.36, "highest_plasma_frequency_eV": 4.58, "resistivity_times_mean_free_path_along_best_axis_1e-16_ohm_m2": 11.2, "resistivity_times_mean_free_path_along_worst_axis_1e-16_ohm_m2": 20.4}, "ground_state": {"method": "r²SCAN", "program": "dft", "energy_above_hull_meV_per_atom": 25, "magnetic_order": "none"}, "notes_on_the_results": {"notes": ["The plasma frequency is 4.58 eV in the ab plane and 3.36 along c, with a root mean square of 4.21. On their own k-mesh, these sums have 0.70 states per eV and atom at the Fermi level.", "The resistivity times λ is 11.2 × 10⁻¹⁶ Ω m² in the ab plane and 20.4 along c, with a harmonic mean of 13.2."]}, "run_times": {"this_property": ["r²SCAN single point with band energies (10 atoms, 256 k-points, bands at 50 k-points): 35 s on 4 vCPUs (AMD EPYC).", "r²SCAN single point with band energies, 2 runs (10 atoms, 256 k-points): 13 s (bands at 126 k-points) and 32 s (bands at 320 k-points) on 16 vCPUs (AMD EPYC).", "BoltzTraP2, band interpolation and Boltzmann transport, 2 runs (10 atoms, 8 bands): 5 s (126 irreducible k-points) and 6 s (50 irreducible k-points) on 4 vCPUs (AMD EPYC).", "Together these used 15 vCPU-minutes."]}}